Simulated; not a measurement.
{"material": "amorphous La₅₆Al₂₇Hf₁₇ oxynitride with 23% N", "family": "amorphous high-κ oxides", "design": {"base": "La", "second": "Al", "second_percent": 27, "third": "Hf", "third_percent": 17, "fourth": null, "fourth_percent": 0, "nitrogen": 23}, "nominal_atomic_percent": {"Al": 11.15, "Hf": 7.02, "La": 23.13, "N": 13.5, "O": 45.2}, "method": "The learned potential PET-MAD-S 1.6 cooled 6 melts of about 100 atoms (starting temperature 3400 to 4100 K) at 75 to 91 K/ps, with its pressure corrected to DFT's, to 45% of their starting temperature, and then to 300 K in a few ps. r²SCAN+rVV10 then relaxed each glass's atoms and volume at 0 K. Springs kept the hot anions from pairing. So fast a quench leaves more disorder than a real glass has, and the composition may really crystallise or unmix. VASP then calculated the cells in r²SCAN+rVV10 at one k-point, without spin. A cell counts as relaxed if no force is over 0.15 eV/Å. A learned potential proposes how the ions follow a strain or a field, and directions in which it slides are pinned. That can leave one cell's modulus a fifth too high. The moduli are Voigt's averages, an upper bound. Neighbours are counted within 1.32 times the cation's usual distance to its three nearest anions, and their means are over the cations. The mean bond length averages each kind of bond's median. The formation energy is from the elements' crystals and molecules, whose runs had their own cutoff and k-meshes, with no correction. The electrons' responses are plain r²SCAN's. The spectrum is of independent electrons on a finer mesh, with the empty bands raised by HSE06's shift. Tauc's line is fitted where α is 30,000 to 200,000 per cm, and no gap is given where it ends well below the cells' lowest transitions. The index is at 633 nm, from ε∞ in a finite field, with that spectrum's dispersion.", "check_against_measurements": {"summary": "Against measurements on dense films and bulk glasses of oxides and oxynitrides, this method's mean error, and its root-mean-square error in a change, were: density 1% low and 5% (45 cases); Young's modulus 18% low and 21% (29 cases); index 1% high and 3% (34 cases); dielectric constant κ 3% low and 37% (76 cases); Tauc gap 13% low and 23% (31 cases, and 1 with no value). Over amorphous materials of all sorts, they were 1% high and 2% for 50 bond lengths, and 1% high and 13% for 53 coordination numbers. No formation energy or thermal conductivity was compared.", "properties": {"density": {"bar": "met", "least_change_taken_as_resolved": "12%"}, "Young's modulus": {"bar": "missed, with an error in a change of 21% (23% among films), against a bar of 11% and 64% for predicting no change", "least_change_taken_as_resolved": "26%"}, "refractive index": {"bar": "missed, with an error in a change of 4.1% among films, against a bar of 3.5% and 19% for predicting no change", "least_change_taken_as_resolved": "7%"}, "dielectric constant κ": {"bar": "missed, with an error in a change of 37% (45% among films), against a bar of 15% and 90% for predicting no change", "least_change_taken_as_resolved": "57%"}, "Tauc gap": {"bar": "missed, with an error in a change of 23%, against a bar of 9% and 39% for predicting no change", "least_change_taken_as_resolved": "26%"}, "mean bond length": {"bar": "missed, with an error in a change of 2.7% among films, against a bar of 2% and 22% for predicting no change", "least_change_taken_as_resolved": "4%"}, "mean coordination number": {"bar": "missed, with an error in a change of 13% (15% among films), against a bar of 10% and 69% for predicting no change", "least_change_taken_as_resolved": "17%"}}}, "known_limit": "In the comparison with measurements, five of nine films with much La or Zr had a calculated κ of 1.6 to 1.8 times the measured one, though two of LaLuO₃ had a third too little. So a rise in κ that comes from adding either may not be real.", "density_g_per_cm3": {"mean": 6.141, "standard_error": 0.057, "cells": 6}, "youngs_modulus_gpa": {"mean": 94.369, "standard_error": 4.309, "cells": 6}, "refractive_index": {"mean": 2.117, "standard_error": 0.013, "cells": 4}, "static_dielectric_constant": {"mean": 21.536, "standard_error": 1.141, "cells": 4}, "tauc_gap_ev": {"mean": 3.857, "standard_error": 0.056, "cells": 4}, "mean_coordination": {"mean": 5.652, "standard_error": 0.045, "cells": 6}, "mean_bond_length_angstrom": {"mean": 2.306, "standard_error": 0.006, "cells": 6}, "formation_energy_ev_per_atom": {"mean": -3.079, "standard_error": 0.011, "cells": 6}, "reuss_lower_bound_on_youngs_modulus_gpa": 83.196, "neighbours": {"Al": {"N": {"number": 1.373, "median_distance_angstrom": 1.853}, "O": {"number": 2.627, "median_distance_angstrom": 1.785}}, "Hf": {"N": {"number": 2.071, "median_distance_angstrom": 2.097}, "O": {"number": 3.333, "median_distance_angstrom": 2.102}}, "La": {"N": {"number": 1.225, "median_distance_angstrom": 2.612}, "O": {"number": 5.304, "median_distance_angstrom": 2.481}}, "N": {"Al": {"number": 1.136, "median_distance_angstrom": 1.853}, "Hf": {"number": 1.074, "median_distance_angstrom": 2.097}, "La": {"number": 2.086, "median_distance_angstrom": 2.612}}, "O": {"Al": {"number": 0.652, "median_distance_angstrom": 1.785}, "Hf": {"number": 0.519, "median_distance_angstrom": 2.102}, "La": {"number": 2.711, "median_distance_angstrom": 2.481}}}, "spectrum": {"note": "Near and below the gap it includes the defect states that so fast a quench leaves.", "photon_energy_ev": [2.9, 3.4, 3.9, 4.4, 4.9, 5.4, 5.9, 6.4, 6.9], "epsilon_2": [0.0, 0.011, 0.074, 0.386, 1.214, 2.091, 2.896, 3.508, 4.162]}, "notes_on_the_results": {"remarks": ["HSE06's highest filled and lowest empty levels at Γ, which may be a defect's, lie 3.75, 3.29, 3.73, 3.30 eV apart in the cells. It puts the six levels on each side of the gap 0.89 eV further apart, on average, than r²SCAN does.", "Tauc's line is fitted to the cells' mean r²SCAN spectrum of independent electrons, raised by that much, where α is 30,000 to 200,000 cm⁻¹. α first reaches 10,000 cm⁻¹ at 4.00 eV and 100,000 cm⁻¹ at 4.85 eV.", "The cells' own indices are 2.116, 2.153, 2.093, 2.107, and those cells' mean density is 6.085 g/cm³."]}, "run_times": ["melt and quench on the learned potential PET-MAD-S 1.6 (with VASP's single points, to correct its pressure), 6 runs (97 to 104 atoms): 5,162 to 8,750 s each on 4 vCPUs (AMD EPYC, Intel Xeon).", "r²SCAN+rVV10 relaxation in VASP, 6 runs (97 to 104 atoms): 359 to 2,083 s each on 16 vCPUs (AMD EPYC, Intel Xeon).", "r²SCAN response to a field in VASP, 4 runs (97 to 102 atoms): 2,865 to 5,089 s each on 16 vCPUs (AMD EPYC).", "r²SCAN+rVV10 force constants in VASP, 4 runs (97 to 102 atoms): 1,130 to 1,593 s each on 16 vCPUs (AMD EPYC, Intel Xeon).", "r²SCAN+rVV10 elastic constants in VASP, 6 runs (97 to 104 atoms): 1,346 to 2,719 s each on 16 vCPUs (AMD EPYC, Intel Xeon).", "HSE06 levels in VASP, 4 runs (97 to 102 atoms): 459 to 556 s each on 16 vCPUs (AMD EPYC, Intel Xeon).", "r²SCAN optical spectrum in VASP, 4 runs (97 to 102 atoms): 1,041 to 1,952 s each on 16 vCPUs (AMD EPYC)."]}